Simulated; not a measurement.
{"formula": "PaSe2BrCl", "space_group": "P-1", "property": "effective masses", "method": {"name": "r²SCAN+rVV10 without spin–orbit coupling or phonons, as the bare bands' conductivity masses, averaged over each edge's carriers at 300 K", "program": "The DFT code and BoltzTraP2 26.3.1", "known_error": "We have no test on magnets or on bands as narrow as its holes', whose masses depend strongly on the functional, and whose real carriers often hop as small polarons."}, "notes": ["A carrier's mass is the harmonic mean over directions.", "The distance to the next band is the least at one k-point, among the states within 0.1 eV of the edge.", "A density-of-states mass is that of one band with both spins which would hold as many carriers.", "The moments are held in their order, which a real crystal may have lost at 300 K. Another order, even of nearly the same energy, can halve or double a heavy mass.", "Values are capped at 50 mₑ. A heavier mass is only rough, and the interpolation's noise can make it far too light.", "In reality an actinide's 5f bands are much changed by spin–orbit coupling and by correlation, which are left out, so the figures for any edge that is made of them are only a rough guide.", "Coordinates of k are in the reciprocal axes of the conventional cell.", "The remaining notes are on the crystal's structure and ground state.", "Few compounds of Pa have been made, so a missing competing phase is likelier than usual.", "A partly filled 5f shell has several states in r²SCAN, and a calculation can end in one that is up to 0.1 eV per atom above the lowest, with another gap and another ranking of the magnetic orders.", "r²SCAN puts the filled 5f levels of protactinium too high and the empty ones too low, so the real gap may be much wider than r²SCAN's, as it was by 1.5 to 2 eV in our tests of three dioxides.", "r²SCAN+rVV10 can choose the wrong magnetic order, or give one to a crystal that really has none."], "caution": "Some of these results are doubtful; see the notes after them.", "structure": {"cell": {"a": 6.998, "b": 7.358, "c": 7.418, "alpha": 66.61, "beta": 67.99, "gamma": 61.93}, "sites": [["Pa", "2i", 0.1335, 0.2117, 0.5044], ["Se", "2i", 0.0634, 0.5976, 0.1627], ["Se", "2i", 0.2616, 0.4635, 0.6297], ["Br", "2i", 0.4122, 0.8433, 0.7597], ["Cl", "2i", 0.1697, 0.9836, 0.2656]], "relaxed_in": "r²SCAN+rVV10", "starting_structure": "a calculated one from the Open Quantum Materials Database"}, "values": {"electron_mass_mₑ": 2.8, "electron_masses_by_direction_mₑ": {"at 12° from [110]": 1.7, "at 9° from [1−10]": 2.2, "normal to the ab plane": "over 50"}, "electron_mass_within_layers_mₑ": 1.9, "electron_density_of_states_mass_mₑ": 2.8, "effective_density_of_conduction_states_at_300_K_per_cm3": 1.2e+20, "conduction_bottom_at": "near k = (0.5, 0.5, 0.33)", "distance_to_the_next_conduction_band_of_its_spin_eV": 0.19, "distance_to_the_conduction_bottom_of_the_other_spin_eV": 0.37, "hole_mass_mₑ": 4.4, "hole_masses_by_direction_mₑ": {"at 18° from the normal to the ac plane": 1.8, "at 14° from a": 9.9, "at 9° from the normal to the ab plane": "over 50"}, "hole_mass_within_layers_mₑ": 3.0, "hole_density_of_states_mass_mₑ": 4.9, "effective_density_of_valence_states_at_300_K_per_cm3": 2.7e+20, "valence_top_at": "zone-boundary point k = (0.5, 0.5, 0.5)", "distance_to_the_next_valence_band_of_its_spin_eV": 0.35, "distance_to_the_valence_top_of_the_other_spin_eV": 1.53}, "ground_state": {"method": "r²SCAN+rVV10", "program": "dft", "energy_above_hull_meV_per_atom": 39, "magnetic_order": "ferromagnetic", "kind_of_order_is_decided_in_this_method": false}, "notes_on_the_results": {"notes": ["Electrons, whose edge lies at a point near k = (0.5, 0.5, 0.33): 1.70 mₑ at 12° from [110], 2.20 at 9° from [1−10] and 55 normal to the ab plane, with a harmonic mean of 2.83. Within the layers the mass runs from 1.70 mₑ at 12° from [110] to 2.20 at 9° from [1−10], with a harmonic mean of 1.92. Their density-of-states mass, that of one band with both spins which would hold as many carriers as all their valleys do, is 2.82 mₑ. At the edge's own wavevector, the next band of its spin lies 0.28 eV higher. Among the states within 0.1 eV of the edge, that vertical distance falls to about 0.19 eV. The other spin's edge lies about 0.37 eV higher.", "The valence band comes within 0.02 eV of its top at a point near k = (0.5, 0.5, 0.33) too.", "Holes, whose edge lies at the zone-boundary point k = (0.5, 0.5, 0.5): 1.78 mₑ at 18° from the normal to the ac plane, 9.87 at 14° from a and 51 at 9° from the normal to the ab plane, with a harmonic mean of 4.40. Within the layers the mass runs from 1.78 mₑ at 19° from the normal to the ac plane to 10.0 at 11° from a, with a harmonic mean of 3.03. Their band comes within 0.02 eV of that edge at a point near k = (0.5, 0.5, 0.33), where the gap counts as direct. Their density-of-states mass, that of one band with both spins which would hold as many carriers as all their valleys do, is 4.91 mₑ. At the edge's own wavevector, the next band of its spin lies 0.47 eV lower. Among the states within 0.1 eV of the edge, that vertical distance falls to about 0.35 eV. The other spin's edge lies about 1.53 eV lower.", "HSE06 puts the valence top at zone-boundary point k = (0.5, 0.5, 0), so the holes' masses may differ from these.", "The gap of these bands, 0.28 eV, is well under HSE06's, 1.97, so their edges may be other states than the real ones, or have other shapes.", "The remaining notes are on the crystal's structure and ground state.", "The ground state's moments on protactinium are the spins alone, without the orbital moments that spin–orbit coupling brings. The real moments on protactinium, and their order, may be quite different, or they may vanish.", "The magnetic order is undecided, since the lowest states are too close to rank with confidence."]}, "run_times": {"this_property": ["r²SCAN+rVV10 single point with band energies, 7 runs (10 atoms, 144 k-points, spin-polarised): from 25 s (bands at 2 k-points) to 90 s (bands at 320 k-points) on 16 vCPUs (Intel Xeon), summing to 6.8 min.", "BoltzTraP2, band interpolation and Boltzmann transport (10 atoms, 8 bands, 613 irreducible k-points): 7 s on 4 vCPUs (AMD EPYC).", "Together these used 1.8 vCPU-hours."]}}